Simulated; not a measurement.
{"material": "amorphous Fe₆₈B₁₈Zr₁₄", "nominal_atomic_percent": {"B": 18.0, "Fe": 68.0, "Zr": 14.0}, "how_its_cells_were_made": "The learned potential PET-OMat-S 1.0 cooled 4 melts of about 100 atoms (starting temperature 2900 to 3200 K) at 81 to 87 K/ps, with its pressure corrected to DFT's, to 45% of their starting temperature, and then to 300 K in a few ps. VASP, in r²SCAN at one k-point, with collinear spin from a ferromagnetic start, then relaxed each glass's atoms and volume at 0 K. So fast a quench leaves more disorder than a real glass has, and the composition may really crystallise or unmix.", "cell": "Number 3 of 4. One cell's values scatter about the glass's.", "atoms_in_the_cell": {"B": 18, "Fe": 68, "Zr": 14}, "structure": {"method": "A learned potential's quench, relaxed in r²SCAN by VASP.", "cubic_cell_side_angstrom": 10.664, "positions_angstrom": {"B": [[1.21, 1.77, 1.13], [0.08, 3.64, 9.4], [3.6, 6.91, 2.01], [1.43, 9.73, 10.56], [0.5, 6.86, 2.39], [7.3, 4.58, 7.08], [0.78, 8.15, 5.42], [2.29, 3.83, 3.84], [6.93, 0.52, 6.82], [5.1, 2.89, 6.84], [8.23, 7.23, 2.92], [5.85, 1.82, 3.57], [10.05, 9.31, 5.08], [7.79, 4.31, 2.76], [5.74, 4.16, 0.03], [3.53, 0.97, 9.13], [9.61, 7.32, 9.31], [9.21, 3.63, 1.96]], "Fe": [[6.39, 7.03, 4.21], [5.29, 4.97, 7.17], [3.46, 9.33, 9.92], [9.36, 5.74, 2.06], [1.68, 0.03, 8.74], [1.4, 3.84, 7.65], [8.83, 10.49, 6.33], [9.57, 5.15, 10.33], [6.22, 3.45, 8.74], [6.66, 2.11, 10.62], [4.58, 9.2, 1.52], [4.29, 2.55, 10.43], [7.36, 2.53, 6.76], [3.68, 3.29, 8.28], [1.46, 1.84, 3.26], [4.95, 1.17, 1.71], [9.18, 4.83, 6.49], [0.44, 3.7, 0.89], [8.69, 3.7, 8.56], [3.35, 7.0, 10.56], [5.58, 3.45, 2.04], [7.44, 1.06, 4.75], [10.22, 8.97, 10.56], [2.84, 8.47, 5.87], [1.86, 2.33, 9.69], [10.16, 7.25, 4.1], [0.09, 0.73, 4.87], [5.27, 1.35, 5.54], [5.37, 0.05, 10.18], [8.12, 8.62, 4.5], [3.44, 4.0, 5.79], [9.81, 8.46, 2.15], [5.93, 8.19, 10.53], [4.25, 6.47, 5.52], [8.39, 5.74, 4.38], [0.47, 4.62, 3.21], [2.91, 5.66, 7.76], [0.58, 10.46, 1.74], [0.91, 9.37, 3.74], [3.9, 2.52, 3.87], [6.88, 6.59, 6.41], [7.65, 4.23, 0.66], [9.99, 1.74, 2.09], [5.36, 1.19, 8.06], [8.35, 7.49, 0.49], [4.38, 7.97, 3.57], [2.78, 0.53, 0.59], [9.11, 2.55, 10.6], [1.15, 3.03, 5.33], [1.9, 4.85, 9.92], [4.57, 5.25, 9.44], [2.76, 3.09, 1.72], [9.91, 9.89, 8.48], [9.02, 10.56, 3.37], [6.98, 8.67, 2.22], [7.95, 1.16, 8.73], [6.07, 10.43, 3.29], [0.06, 0.83, 10.29], [3.78, 5.23, 3.41], [10.6, 5.63, 8.3], [1.95, 5.68, 1.72], [3.98, 4.9, 0.97], [2.04, 8.43, 1.43], [2.08, 7.3, 3.7], [3.73, 9.98, 7.59], [0.42, 6.82, 0.28], [7.59, 2.15, 2.4], [0.83, 9.86, 6.59]], "Zr": [[7.34, 9.22, 8.54], [9.29, 3.02, 4.47], [1.24, 5.74, 5.7], [8.17, 10.53, 0.72], [6.14, 6.15, 1.74], [9.37, 7.6, 6.78], [10.38, 1.82, 7.53], [6.17, 4.09, 4.72], [7.34, 6.05, 9.07], [3.25, 10.41, 3.64], [5.75, 9.29, 5.71], [1.41, 7.94, 8.54], [4.7, 7.6, 8.08], [2.75, 1.41, 6.53]]}}, "density": {"method": "The volume that VASP's r²SCAN gave after the learned potential's quench.", "known_error": "Against 31 measured amorphous metals it was 3% high on average, and its root-mean-square error in a change was 9%.", "g_per_cm3": 7.21}}